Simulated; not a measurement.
{"step": "MoO2(CH3)I* → MoO2I* + CH3*", "face": "Mo(110)", "about": "Part of a network of reactions for the thermal atomic layer deposition of Mo on itself. The slab was cut from the crystal at rev-vdW-DF2's lattice (a = 3.149 Å), and is 6.7 Å thick, with its lowest 50% of atoms held. In rev-vdW-DF2's tests of this slab with Cl, CO and an adatom, a finer k-mesh than the energies' moved an energy of adsorption by up to 0.03 eV (1.5%), a wider cell (where the site was the same) by 0.02 eV (0.8%), and more held layers by 0.02 eV (0.9%), where the percentages are of those energies' mean size. ", "method": "Plane-wave PAW DFT in our DFT code. rev-vdW-DF2 made the structures and vibrations, from starts that learned potentials proposed, and r²SCAN+rVV10, optB88-vdW and RPBE are single points on those structures. optB88-vdW is close kin to rev-vdW-DF2, so their agreement shows little, and RPBE has no dispersion, so it binds large fragments too weakly. A star marks what is adsorbed. Each fragment is alone in its cell on a clean face, where a film that grows is crowded and rough. Energies are electronic, with no zero-point energy unless they say so. The slab is Mo64, with its lowest 32 atoms held, in a cell of 1.12 nm² by 22.5 Å, with a dipole correction. Its k-mesh is 2×2 shifted for structures and 3×3 for energies, which are extrapolated from a Gaussian smearing of 0.2 eV. Each energy had a search for lower electronic states. rev-vdW-DF2's also tested for a magnet, and the other methods have spin only where it found one. Wavenumbers are with the slab held still, so by the reduced mass the stretch of a bond to one of its atoms is too low, by up to about half where that atom is much the lighter. Reactants and products are each at their lowest found, and apart, from runs that aren't among those timed here. Atoms count as bonded within 1.22 times the sum of their covalent radii plus 0.1 Å, and hollows of different stacking aren't told apart.", "search": "The learned potential PET-MAD began 18 scans and 40 guesses with the bonds half made, and refined the lowest, which it also tried at 24 other places. Another learned potential climbed from 32 copies of the lowest tops. DFT tried 3 of the lowest paths, and a lower one may exist. Moves between sites and conformers are taken to be faster than the step. One calculator jumped between all these structures, which is the likely cause of any warning on its trajectory's energy.", "known_errors": ["Against 15 barriers of small molecules on Ru, Rh, Ir and NiAl, derived from measurements (three are those of functionals that match molecular beams, one of them RPBE), the mean absolute error was 0.41 eV (46% of the mean size) in rev-vdW-DF2, 0.50 (55%) in r²SCAN+rVV10, 0.35 (39%) in optB88-vdW and 0.16 (18%) in RPBE. On average rev-vdW-DF2 put the 7 from the gas 0.56 eV (77%) too low, the 5 splittings on the surface 0.29 eV (31%) too low and the 3 recombinations 0.28 eV (22%) too high. In rev-vdW-DF2, 29 differences between them of over 0.2 eV (0.87 on average) were 58% off, and 86% had the right sign. So rev-vdW-DF2 missed our pass mark (0.2 eV and 25%, with differences under 50% off and 85% right in sign). RPBE met it. Trends between faces are barely tested. No measured case had a halogen, a precursor or a large ligand, or was on Mo or a silicide.", "In all 26 whole reactions that were checked against tabulated enthalpies (of metal halides, carbonyls and RuO₄), all four methods put the way from the gaseous precursor to the film too far uphill, by a mean 1.6 to 1.9 eV a molecule (47% to 57% of the mean size). Their spread doesn't show this error, and how it's shared among the steps is unknown.", "A random 162 steps were searched again on PET-MAD alone, about three times as hard and from another seed. In rev-vdW-DF2 its top was over 0.1 eV lower (about 14% of a typical barrier) in 24, and that much higher in 11. Only 10 of the lower ones were converged saddles that lead to the products, and those were at most 0.5 eV lower.", "As a test of the program alone, VASP made r²SCAN+rVV10 single points on the same structures for 1099 steps of smaller fragments without spin. Its barriers differed from our DFT code's by a mean 0.004 eV (0.6% of their mean size), and by at most 0.03."], "outcome": "The top is a saddle that was converged on DFT's forces, with a negative curvature along its mode. DFT relaxations from its two sides gave the structures before and after it. Those could stop at 0.05 eV/Å, so either may be a shelf and no true minimum.", "top_above_the_reactants_eV": {"rev-vdW-DF2": 0.3, "r²SCAN+rVV10": 0.32, "optB88-vdW": 0.31, "RPBE": 0.32, "range": "0.02 eV, 6% of their mean size (0.02 eV without RPBE)"}, "reaction_energy_eV": {"rev-vdW-DF2": -0.59, "r²SCAN+rVV10": -0.6, "optB88-vdW": -0.58, "RPBE": -0.59, "range": "0.02 eV, 3% of their mean size (0.02 eV without RPBE)", "signs": "agree"}, "rates": {"about": "By transition-state theory, at kT/h over the highest in free energy of the top and the two sides, with no tunnelling, diffusion or count of equivalent paths. Where two fragments meet, a constant is per site, and is to be multiplied by both coverages. The adsorbate's atoms vibrate harmonically on a rigid slab, with imaginary modes and those under 50 cm⁻¹ raised to that, which understates the entropy of what is loosely bound.", "°C": [200, 300, 400], "forward": {"rev-vdW-DF2_zero_point_change_to_the_top_eV": -0.05, "rev-vdW-DF2_prefactor_over_the_top_at_300_°C_per_s": "7.5e+12", "log10_rate_constant_per_s": {"rev-vdW-DF2": [10.1, 10.6, 11.0], "r²SCAN+rVV10": [10.0, 10.5, 10.9], "optB88-vdW": [10.0, 10.5, 10.9], "RPBE": [9.9, 10.5, 10.9], "range": [0.2, 0.1, 0.1], "range_without_RPBE": [0.1, 0.1, 0.1]}}, "backward": {"rev-vdW-DF2_zero_point_change_to_the_top_eV": -0.02, "rev-vdW-DF2_prefactor_over_the_top_at_300_°C_per_s": "5.4e+12", "log10_rate_constant_per_s": {"rev-vdW-DF2": [3.5, 5.1, 6.2], "r²SCAN+rVV10": [3.2, 4.8, 6.0], "optB88-vdW": [3.4, 5.1, 6.2], "RPBE": [3.3, 5.0, 6.1], "range": [0.3, 0.3, 0.2], "range_without_RPBE": [0.3, 0.3, 0.2]}}}, "in_rev-vdW-DF2": {"apart": {"MoO2(CH3)I*": "Mo to 4 Mo; C to 2 Mo; H to 1 Mo; I to 3 Mo; O to 2 Mo; O to 3 Mo", "MoO2I*": "Mo to 4 Mo; I to 3 Mo; O to 3 Mo (×2)", "CH3*": "C to 3 Mo"}, "along_the_path": {"before": {"eV_against_the_top_on_the_structures_mesh": -0.29, "parting_Mo1–C2_Å": 2.45, "bonded": "Mo to 4 Mo; C to 2 Mo; H to 1 Mo; I to 3 Mo; O to 2 Mo; O to 3 Mo"}, "top": {"eV_against_the_top_on_the_structures_mesh": 0.0, "parting_Mo1–C2_Å": 2.99, "bonded": "Mo to 4 Mo; C to 3 Mo; H to 1 Mo; I to 3 Mo; O to 2 Mo; O to 3 Mo"}, "after": {"eV_against_the_top_on_the_structures_mesh": -0.11, "parting_Mo1–C2_Å": 3.61, "bonded": "Mo to 4 Mo; C to 3 Mo; H to 1 Mo; I to 3 Mo; O to 3 Mo (×2)"}}, "at_the_top": {"bonds_to_the_slab_Å": {"Mo1–Mo(s)": [2.42, 2.62, 2.63, 3.15], "C2–Mo(s)": [2.35, 2.38, 2.63], "H5–Mo(s)": [2.14], "I6–Mo(s)": [2.92, 2.94, 3.0], "O7–Mo(s)": [2.05, 2.14], "O8–Mo(s)": [2.09, 2.16, 2.17]}, "own_bonds_Å": {"C2–H3": 1.13, "C2–H4": 1.12, "C2–H5": 1.14, "Mo1–I6": 2.92, "Mo1–O7": 2.0, "Mo1–O8": 2.15}, "bader_charge_e": -2.31, "bader_charges_e": {"Mo1": 0.8, "C2": -0.49, "H3": -0.02, "H4": -0.02, "H5": -0.0, "I6": -0.41, "O7": -1.07, "O8": -1.1}, "work_function_eV": {"clean": 4.84, "with_it": 4.22}, "d_band_centre_of_the_bonded_atoms_when_clean_eV": -0.21, "largest_move_of_a_slab_atom_Å": 0.16, "wavenumbers_cm-1": "147i 59 67 99 141 151 206 224 280 320 335 365 394 417 441 477 510 641 1212 1284 1350 2578 2627 2667", "structure_Å": "Mo1 0.00 0.00 1.85; C2 -2.54 -1.59 1.85; H3 -2.64 -2.69 2.13; H4 -1.88 -1.23 2.69; H5 -3.52 -1.11 2.15; I6 1.17 -2.60 2.48; O7 -0.64 1.89 1.68; O8 1.96 0.77 1.42; Mo(s) -1.18 -1.01 -0.01; Mo(s) -1.98 1.75 0.13; Mo(s) 1.70 -0.90 0.08; Mo(s) 0.74 1.78 0.05; Mo(s) -2.86 -3.45 0.01; Mo(s) -3.84 -0.83 0.06; Mo(s) -0.11 -3.50 0.02; Mo(s) 2.61 -3.43 0.06; Mo(s) 3.45 1.64 0.10"}}, "notes_on_the_results": {"doubts": ["MoO2I* is 0.47 eV higher in rev-vdW-DF2 in the lowest pose found with no bond past the usual limit."]}, "run_times": ["a search for a fragment's poses with the learned potential PET-MAD (72 atoms): 486 s on 16 vCPUs (Intel Xeon).", "a search for a step's saddles with the learned potential PET-MAD (72 atoms): 414 s on 16 vCPUs (AMD EPYC).", "rev-vdW-DF2 search for a saddle and its ends in our DFT code, with the learned potential PET-MAD choosing the steps (72 atoms): 2,220 s on 16 vCPUs (Intel Xeon).", "rev-vdW-DF2 relaxation of a slab in our DFT code (64 atoms): 29 s on 16 vCPUs (AMD EPYC).", "rev-vdW-DF2 single point on a slab in our DFT code, with a search for lower electronic states, 3 runs (64 to 72 atoms): 19 to 629 s each on 16 vCPUs (AMD EPYC, Intel Xeon).", "r²SCAN+rVV10 single point on a slab in our DFT code, with a search for lower electronic states, 2 runs (64 to 72 atoms): 123 to 705 s each on 16 vCPUs (AMD EPYC, Intel Xeon).", "optB88-vdW single point on a slab in our DFT code, with a search for lower electronic states, 2 runs (64 to 72 atoms): 37 to 147 s each on 16 vCPUs (AMD EPYC, Intel Xeon).", "RPBE single point on a slab in our DFT code, with a search for lower electronic states, 2 runs (64 to 72 atoms): 32 to 43 s each on 16 vCPUs (AMD EPYC).", "searches for saddles and their ends with a learned potential, and not DFT (72 atoms): 22 s on one shared H100.", "rev-vdW-DF2 force constants of an adsorbate by finite differences in our DFT code, 2 runs (72 atoms): 359 to 691 s each on 16 vCPUs (AMD EPYC, Intel Xeon)."]}